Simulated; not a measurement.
{"formula": "Rb2AgAs3Se6", "space_group": "P2_1/c", "property": "point defect", "of": {"defect": "Sn on As's site", "site": ["As", "4e", 0.3399, 0.5442, 0.3684]}, "method": {"name": "r²SCAN+rVV10 supercell at one k-point, searched from several starting structures in PBEsol, corrected for its size, and set against HSE06's band edges", "program": "VASP 6.6.1, with our DFT code for the band edges and the permittivity, and pydefect 0.10.1 for the correction", "known_error": "Twenty donors' levels were 0.15 eV from measured ones on average, but the seven deeper than 0.1 eV were 0.4 off and the worst 1.4, and localised holes were up to 0.8 eV too deep; formation energies were 0.5 eV off for Schottky and Frenkel pairs, nearly all in halides, and a like calculation of neutral oxygen vacancies was 0.8 eV off."}, "notes": ["The remaining notes are on the crystal's structure and ground state.", "r²SCAN+rVV10 puts Cu's and Ag's filled d levels too high, so such a compound's gap is typically 0.6 to 1.1 eV too narrow, and can close."], "caution": "Some of these results are doubtful; see the notes after them.", "structure": {"cell": {"a": 12.712, "b": 7.702, "c": 18.233, "beta": 128.44}, "sites": [["Rb", "4e", 0.0799, 0.1105, 0.2328], ["Rb", "4e", 0.2763, 0.6299, 0.6104], ["Ag", "4e", 0.0285, 0.0057, 0.425], ["As", "4e", 0.2811, 0.0905, 0.6541], ["As", "4e", 0.3399, 0.5442, 0.3684], ["As", "4e", 0.3898, 0.1613, 0.5065], ["Se", "4e", 0.0858, 0.2358, 0.0505], ["Se", "4e", 0.1578, 0.6783, 0.231], ["Se", "4e", 0.2241, 0.1051, 0.9182], ["Se", "4e", 0.2531, 0.5832, 0.9567], ["Se", "4e", 0.3855, 0.2113, 0.8086], ["Se", "4e", 0.4567, 0.2354, 0.6606]], "relaxed_in": "r²SCAN+rVV10", "starting_structure": "a measured one from the Crystallography Open Database"}, "values": {"host_band_gap_eV": 2.14, "stable_charges": [1, 0, -1], "transition_levels": [{"charges": "+1/0", "above_valence_band_eV": null, "below_conduction_band_eV": null}, {"charges": "0/-1", "above_valence_band_eV": 0.75, "below_conduction_band_eV": 1.39, "kind": "hole localised at the defect"}], "formation_energy_with_fermi_level_at_valence_band_top_eV": {"+1": 0.54, "0": 0.83, "-1": 1.58}, "formation_energy_with_fermi_level_in_mid_gap_eV": 0.51, "growth_for_these_energies": {"favours_the_defect": "most", "chemical_potentials_from_elements_at_0_K_eV": {"Sn": -0.9, "As": 0.0}, "in_equilibrium_with": ["elemental As", "solid Ag₂Se from the Materials Project", "solid Rb₂Ag₂SnSe₄ (structure by analogy)", "solid Rb₂SnAs₂Se₆ from Alexandria"]}, "unpaired_electrons": {"+1": 0, "0": 1, "-1": 0}}, "ground_state": {"method": "r²SCAN+rVV10", "program": "our DFT code", "energy_above_hull_meV_per_atom": 0, "magnetic_order": "none"}, "notes_on_the_results": {"notes": ["Charges from +1 to −1 were calculated, in a supercell of 96 atoms whose images lie 14.9 Å apart. There, at one mean-value k-point, away from Γ, VASP relaxed eleven defect structures with PBEsol, and then, with r²SCAN+rVV10, the best at each charge that the defect held. A relaxation stops, often at its first step in the second functional, once it is predicted to gain under 4 meV more in the first or 8 meV in the second, and that gain is counted. One that runs out of steps may have up to 50 meV left. The size correction (after Kumagai and Oba) uses a static permittivity of 8.1 to 10.9 by axis. Of three sites it is on the one that is lowest at a charge of −1, by 0.02 and 0.09 eV in PBEsol. Its other charges were started only there, and on another site its levels may differ.", "Aligned by the mean electrostatic potential, HSE06's valence-band top lies 0.30 eV below r²SCAN+rVV10's, and its conduction-band bottom 0.27 eV above r²SCAN+rVV10's, whose gap is 1.57 eV with the supercell's settings. Unless it is said below, a deep level stays put while those edges move, so its depth changes by that edge's shift.", "The level (+1/0) isn't settled, since if the localised hole comes out too deep, it comes out too near the valence band. The crossing (+1/−1) doesn't depend on that, and lies 0.52 eV above the valence-band top. At the level (0/−1) the hole is localised on and around one Sn (one with 3 Se neighbours). Its energy is taken from the orbital that it empties, in the distorted cell with that orbital filled, since r²SCAN would spread it out, and moves with the valence-band top from r²SCAN to HSE06. In our tests holes that spread this far over their neighbours came out 0.2 to 0.3 eV too deep in a cell of the usual size.", "At a charge of −1, it has 3 Se at 2.60 to 2.79 Å, where As had 3 Se at 2.34 to 2.49 Å. At a charge of +1, it has 3 Se at 2.48 to 2.69 Å, where As had 3 Se at 2.34 to 2.49 Å, and lies 0.6 Å off the site. At a charge of 0 the defect has the localised hole. 26% of its orbital is on one Sn, with 35% in all on three Se and 7% on one Ag, up to 4.4 Å away. The Sn's 3 bonds to Se, of 2.60 to 2.79 Å, shorten by between 0.07 and 0.11 Å. The Sn moves 0.25 Å relative to those neighbours.", "The following capture's numbers are only for information, and aren't settled, since the carrier is loosely trapped, and in GaN such a one's emission came out 0.8 eV too low. At a charge of 0 the defect can capture an electron from the conduction-band bottom, which frees 1.39 eV. The atoms then move, by 4.2 amu^½ Å in mass-weighted distance, and give 0.29 eV to phonons, so the emission peaks at 1.10 eV. Of that relaxation, 0.07 eV is the correction for the cell's size, mostly for the ions' polarisation beyond it. The motion and its forces are only those within the cell. By the forces that set off that motion, the phonons' mean energy is 19 meV, and so the Huang–Rhys factor is 15. That makes the band 0.17 eV wide at half its height in the cold, and 0.29 eV at 300 K. The two states' parabolas cross 1.1 eV up, which is the classical barrier to capture without light. Any error in HSE06's gap passes into these energies.", "These numbers aren't settled, and are only for information. Counted from the valence-band top, the runs put the level (+1/0) at 0.29 eV.", "With the Fermi level less than 0.56 eV below the conduction-band bottom its energy is below zero, so it would form until it had pushed the Fermi level back.", "The charge 0 is stable by only 0.23 eV, which is within this method's error, so it may not be stable at all. Only the nearest neighbours are listed, so longer bonds may be left out."]}, "run_times": {"this_property": ["Our DFT code, r²SCAN single point, 2 runs (48 atoms): 16 s (12 k-points) and 36 s (32 k-points) on 16 vCPUs (Intel Xeon).", "Our DFT code, r²SCAN single point with band energies, 4 runs (48 atoms): from 36 s (18 k-points, bands at 4 k-points) to 1.9 min (12 k-points, bands at 43 k-points) on 16 vCPUs, summing to 4.4 min.", "Our DFT code, HSE06 single point with band energies (48 atoms, 4 k-points, bands at 3 k-points): 3.0 h on 32 vCPUs (Intel Xeon).", "Our DFT code, r²SCAN DFPT Γ-point phonons, permittivity and Born charges with their ground state (48 atoms, 12 k-points, further k-points of its own for the field's response): 9.8 min on 16 vCPUs (Intel Xeon).", "pydefect, finite-size charge corrections, 17 runs: 1 to 4 s each on 4 vCPUs, summing to 46 s.", "Its runs, timed or not, include those on the perfect crystal, and any on an element, but not those behind its hull of competing phases."]}}